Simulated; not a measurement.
{"formula": "BaSrPd4", "space_group": "F-43m", "property": "optical response and colour of a metal", "method": {"name": "r²SCAN", "program": "dft", "known_error": "In our tests on 21 metals, its reflectance near 633 nm missed the measured one by 4 percentage points in the median, but by 19 to 28 in copper, TiN and AuAl₂, and in an earlier test by 38 in VN."}, "notes": ["The spectrum is that of independent particles, without local fields or spin–orbit coupling. The free electrons' damping isn't calculated, but taken as 0.1 eV. The transitions between bands are smeared by 0.1 eV, and their lifetimes, which would smooth peaks and dips, are left out.", "A reflectance is a flat surface's at normal incidence, and the colour is that of its mirror reflection in daylight. They and ε are means over polarisations. The film is free-standing and has that mean ε, and the sunlight is AM1.5G. The sphere is far smaller than the wavelength, and a value for a range is a mean over photon energy. The dip is the lowest clear local minimum from 390 to 750 nm, and its place is only rough.", "The lowest plasmon is taken as the first energy at which ε₁ rises through zero with an ε₂ under 2, or under 5 if that zero is sharp. The strongest peak of energy loss can lie far higher."], "values": {"unscreened_plasma_energy_of_free_electrons_eV": 2.38, "lowest_plasmon_eV": 7.92, "interband_onset_eV": null, "reflectance_percent": {"450 nm": 41, "550 nm": 58, "633 nm": 52, "650 nm": 51}, "permittivity_at_633_nm": {"ε1": 5.8, "ε2": 22}, "dip_in_reflectance": {"wavelength_nm": 660, "reflectance_percent": 51}, "interband_ε2": {"0.5 eV": 22, "0.75 eV": 20, "1 eV": 19, "1.25 eV": 20, "1.5 eV": 25, "2 eV": 23, "3 eV": 11, "5 eV": 6.8}, "colour_CIELAB": {"L*": 79, "a*": -9, "b*": 13, "C*": 15}, "sunlight_absorbed_by_an_opaque_piece_percent": 49, "daylight_through_a_10_nm_film_percent": 22, "absorption_of_a_small_sphere_in_water_um2_per_um3": {"400 to 700 nm": 17, "700 to 1350 nm": 3.9}, "mean_interband_ε2_from_800_to_2500_nm": 21}, "structure": {"cell": {"a": 7.939}, "sites": [["Ba", "4a", 0, 0, 0], ["Sr", "4c", 0.25, 0.25, 0.25], ["Pd", "16e", 0.6247, 0.6247, 0.6247]], "relaxed_in": "r²SCAN", "starting_structure": "a calculated one from the Alexandria database"}, "ground_state": {"method": "r²SCAN", "program": "dft", "energy_above_hull_meV_per_atom": 15, "magnetic_order": "none"}, "notes_on_the_results": {"notes": ["The mean ε₁ first rises through zero at 0.34 eV, but with an ε₂ of 20 that is too damped to count as a plasmon. The lowest zero that is sharp, or has little loss, is the plasmon at 7.92 eV.", "Up to 8 eV, the mean ε₂ of the transitions between bands has local peaks of 24 at 0.6 eV and 29 at 1.6 eV. It is already over 1 at 0.3 eV, the lowest energy that is looked at, so no onset is given. A clear window, in which it stays under 1 just above the plasmon, is looked for only where the plasmon lies under 5 eV.", "The absorption of a small sphere of it in water has no strong, clear peak between 0.5 and 5 eV, but rises to 77 μm² per μm³ by 5 eV. The sphere's plasmon needs ε₁ near −3.5 and a small ε₂."]}, "run_times": {"this_property": ["r²SCAN single point with independent-particle optics (6 atoms, 8×8×8 k-mesh, 114 bands, k·p interpolation between the k-points): 50 s on 4 vCPUs (Intel Xeon)."]}}